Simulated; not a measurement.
{"formula": "SrYGa3O7", "space_group": "Cmm2", "property": "relaxed structure and formation energy", "method": {"name": "r²SCAN", "program": "dft", "known_error": "On oxides and halides in our tests, it missed measured formation enthalpies by 0.07 eV per atom and volumes by 1% on average. Its competing phases and elements may have used any of our builds. Put on one zero, their energies agreed within 0.13 meV per atom in nine of ten, but about one magnetic run in fifty ended in another state."}, "notes": ["The hull is built from a list of measured and predicted phases of these elements, in the same method. Most of those were relaxed by a learned potential and then loosely by DFT, which in a few left the potential's cell as it was.", "In our tests the cohesive energies of 22 transition metals missed by 0.4 eV per atom on average, and a compound carries its elements' errors in proportion.", "A label such as Ga1 counts that element's sites, in the structure's order.", "Our list of phases has no other structure of this formula, so none was compared.", "The relaxed crystal is itself among the listed phases, one from the Materials Project.", "The gap in r²SCAN is typically 20 to 30% too narrow, by our tests."], "caution": "Some of these results are doubtful; see the notes after them.", "structure": {"cell": {"a": 11.073, "b": 11.364, "c": 5.239}, "sites": [["Sr", "4e", 0, 0.1617, 0], ["Y", "4d", 0.341, 0, 0.0263], ["Ga", "4c", 0.25, 0.25, 0.4991], ["Ga", "4d", 0.1512, 0, 0.4743], ["Ga", "4e", 0, 0.3602, 0.5438], ["O", "2a", 0, 0, 0.3374], ["O", "2b", 0, 0.5, 0.7273], ["O", "4d", 0.1614, 0, 0.8153], ["O", "4e", 0, 0.3762, 0.2001], ["O", "8f", 0.1265, 0.2899, 0.7108], ["O", "8f", 0.2239, 0.1216, 0.2901]], "relaxed_in": "r²SCAN", "before_relaxation": {"source": "a calculated one from the Materials Project", "space_group": "Cmm2", "cell": {"a": 11.175, "b": 11.502, "c": 5.298}, "sites": [["Sr", "4e", 0, 0.1625, 0], ["Y", "4d", 0.3404, 0, 0.0264], ["Ga", "4c", 0.25, 0.25, 0.5002], ["Ga", "4d", 0.1502, 0, 0.4758], ["Ga", "4e", 0, 0.3609, 0.5438], ["O", "2a", 0, 0, 0.3328], ["O", "2b", 0, 0.5, 0.7299], ["O", "4d", 0.1595, 0, 0.8166], ["O", "4e", 0, 0.3764, 0.2003], ["O", "8f", 0.1269, 0.2915, 0.7128], ["O", "8f", 0.2233, 0.1216, 0.2907]]}}, "values": {"formation_energy_eV_per_atom": -2.669, "energy_above_hull_meV_per_atom": 30, "cohesive_energy_eV_per_atom": 5.53, "band_gap_eV": 3.92, "gap_is_direct": true, "least_direct_gap_eV": 3.92, "density_g_per_cm3": 5.01, "volume_Å3_per_atom": 13.73, "magnetic_order": "none", "dimensions_of_bonding": 3, "is_polar": true, "nearest_neighbours_Å": {"Ga–O": 1.79, "Y–O": 2.28, "Sr–O": 2.53}, "neighbours": {"Sr": "8 O at 2.53 to 2.94 Å", "Y": "8 O (6 at 2.28 to 2.43 and 2 at 2.93 Å)", "Ga1, Ga2 and Ga3": "4 O at 1.79 to 1.87 Å [GaO₄ tetrahedron, angles 95 to 121°]", "O1": "2 Ga at 1.82 Å (134° apart) and 2 Sr at 2.55 Å", "O2": "2 Ga at 1.86 Å (118° apart) and 2 Y at 2.36 Å", "O3": "1 Ga at 1.79 Å, 1 Y at 2.28 Å and 2 Sr at 2.74 Å", "O4": "1 Ga at 1.81 Å, 2 Y at 2.43 Å and 1 Sr at 2.65 Å", "O5": "2 Ga at 1.82 and 1.83 Å (113° apart), 1 Sr at 2.53 Å and 1 Y at 2.93 Å", "O6": "2 Ga at 1.85 and 1.87 Å (110° apart), 1 Y at 2.35 Å and 1 Sr at 2.94 Å"}, "shortest_distances_of_other_pairs_Å": {"Ga–Ga": 3.05, "Y–Ga": 3.15, "Sr–Ga": 3.29, "Y–Y": 3.52, "Sr–Sr": 3.68}, "lowest_mixture_of_other_formulas": [{"formula": "Y3Ga5O12", "space_group": "Ia-3d", "share_of_atoms": 0.556, "formation_energy_eV_per_atom": -2.82, "structure_is_from": "the Materials Project"}, {"formula": "Sr3Ga4O9", "space_group": "P-1", "share_of_atoms": 0.444, "formation_energy_eV_per_atom": -2.548, "structure_is_from": "the Materials Project"}], "energy_above_that_mixture_meV_per_atom": 30}, "notes_on_the_results": {"notes": ["A learned potential took the relaxation's first steps, and DFT finished it. Its relaxation looked for no distortion of lower symmetry, except any that an order of spins or orbitals brings. A separate calculation of its harmonic phonons, in the same method, gave an imaginary mode. That may mean that the crystal would distort at 0 K. These values are for the structure as given.", "Through its 8 O, Sr shares a face with 1 Sr, edges with 4 Y and 3 Ga, and corners with 7 Ga. Through its 8 O, Y shares a face with 1 Y, edges with 4 Sr and 3 Ga, and corners with 7 Ga. Through its 4 O, Ga1 shares corners with 4 Sr, 4 Y and 4 Ga (Ga–O–Ga 110 to 113°). Through its 4 O, Ga2 shares edges with 2 Sr and 1 Y, and corners with 2 Sr, 1 Y and 3 Ga (Ga–O–Ga 110 to 134°). Through its 4 O, Ga3 shares edges with 1 Sr and 2 Y, and corners with 1 Sr, 2 Y and 3 Ga (Ga–O–Ga 113 to 118°).", "The formation energy is relative to fcc Sr (ferromagnetic in r²SCAN, unlike the real metal; the moments lower that metal by about 8 meV per Sr atom), hcp Y (ferromagnetic in r²SCAN, unlike the real metal; the moments lower that metal by about 40 meV per Y atom), α-Ga and O₂ molecules.", "No moments survive from a start with parallel spins.", "The band gap is direct, at Γ."]}, "run_times": {"relaxation_and_ground_state": ["The learned potential PET-MAD, first guess at the structure, which DFT may not use (24 atoms): 12 s on 4 vCPUs (Intel Xeon).", "r²SCAN single point (24 atoms, 24 k-points, spin-polarised): 66 s on 4 vCPUs (Intel Xeon).", "r²SCAN single point (24 atoms, 128 k-points): 10 s on 16 vCPUs (AMD EPYC).", "r²SCAN relaxation (24 atoms, 24 k-points, 5 steps): 34 s on 4 vCPUs (Intel Xeon Platinum 8259CL).", "r²SCAN single point with band energies, 2 runs (24 atoms, 24 k-points): 14 s (bands at 10 k-points) and 34 s (bands at 58 k-points) on 4 vCPUs.", "Together these used 13 vCPU-minutes."]}}